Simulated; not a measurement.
{"material": "amorphous SiO₂/largely crystalline HfO₂ with an oxide layer of 50% Be and 50% Mg, at 10.9×10¹⁴ cations/cm²", "family": "thinner and thicker dipole layers between amorphous silica and largely crystalline hafnia", "design": {"dopant": "Be", "codopant": "Mg", "share": 50, "cations": 12}, "added_cations_1e14_per_cm2": {"Be": 5.44, "Mg": 5.44}, "method": "Learned potentials made this structure. NEP89 quenched the two films, and PET-MAD relaxed them, and then, with every mass set to 25 u, melted the middle of the stack at 5000 K, held it at 3200 K for 4.5 ps, cooled it to 1400 K in 9 ps and then to 100 K, and relaxed it. r²SCAN at 500 eV (PAW, Γ point, dipole correction) then relaxed it for up to 12 steps, towards 0.12 eV/Å. Atoms tagged 0 stayed where the potentials put them, and those tagged 2 moved as one body. The undoped stacks' and crystalline oxides' values were calculated beforehand in the DFT code, with the same PAW files. A threshold shift is the vacuum step of a blank, which is the same stack with a layer of HfO₂, less this stack's. The blank's layer has as many cations as this one. What HSE06 adds to the blank is taken from a blank with eight. No cell was tested for whether bonds still join the silica to the hafnia.", "check_against_measurements": "At this dose the method failed its check. With La, Al and Y, mean shifts from the blank were 0.37 V off, where predicting no shift gives 0.29, though the three came out in the measured order. From the stack with no layer, which wasn't the check's zero, they were 0.20 V off. The measured values were interpolated or scaled from other doses, and the other elements and quantities are unchecked at this one. No measured shift was compared for Be. Measured with Mg alone, in other stacks: −0.2 V (Ritzenthaler et al., ICICDT 2015) and −0.5 V (Sato et al., VLSI Symposium 2008), both at unknown doses.", "limits": "There is no silicon channel, gate metal or fixed charge, and the layer was put at the interface by hand. The potentials have no explicit long-range electrostatics. PET-MAD's energies favour large dipoles more than r²SCAN's do, so it probably exaggerates differences between layers. The slab's free faces can set its gap. The melt's height is fixed by an assumed volume for each oxide, which the added thickness mostly repeats.", "note": "This is one small glass. Its step scatters from glass to glass by 0.6 to 1.2 V, depending on the layer, so only the mean of many is a prediction. A state's shares are as the DFT code divides it among the atoms, and another division would give other shares.", "zero_of_the_shifts": "The blank only adds HfO₂ to HfO₂, which should shift nothing, yet its vacuum step lies 0.41 ± 0.05 V from that of the stack with no layer, for an unknown cause. So the zero of these shifts is unsure by about that much, and those from the blank were mostly more negative than the measured ones. This layer's mean shift is negative from the blank and positive from the stack with no layer, so the calculation doesn't show which way it moves a threshold.", "threshold_shift_of_all_cells_V": {"mean": -0.399, "standard_error": 0.084, "cells": 128, "mean_from_the_stack_with_no_layer": 0.011}, "r2SCAN": {"vacuum_step_hafnia_less_silica_eV": -0.29, "slab_gap_eV": 3.925, "highest_filled_state_shares": {"Si": 0.0, "O": 0.95, "Hf": 0.05, "Be": 0.0, "Mg": 0.0}, "lowest_empty_state_shares": {"Si": 0.11, "O": 0.62, "Hf": 0.13, "Be": 0.03, "Mg": 0.11}, "threshold_shift_V": -1.639, "largest_force_left_eV_per_angstrom": 0.092, "dopants": {"Be": {"effective_coordination_number": 3.02, "oxygen_bond_angstrom": 1.552, "share_of_its_oxygens_on_Si": 0.59, "share_of_its_oxygens_on_Hf": 0.41}, "Mg": {"effective_coordination_number": 4.3, "oxygen_bond_angstrom": 2.029, "share_of_its_oxygens_on_Si": 0.64, "share_of_its_oxygens_on_Hf": 0.55}}, "Si_O_Si_bridges": 37, "oxygens_on_one_Si": 22, "O_O_bonds": 0}, "structure_from_the_learned_potentials": {"cell_angstrom": [10.5, 10.5, 28.0], "elements": "Si Si O O Si O O Si O Si Si Si O O O O Si Si O O O O Si O O O O O Si O Si O O O O O Si O Si O Si O O O O O O O O O Si O Si Si Si Si O Si O O O O O Si Si O O O O O O Si O Hf O Hf O O O O O O O O O Hf O Hf Hf O O O O O O Hf Hf O Hf Hf O O O O O O Hf Hf O Hf Hf Hf O O Hf O Hf O O Hf O Hf O O Hf Hf O Hf O O O O O O Hf O O O O Hf O Hf O O Be Mg Be Mg O O O Mg O O O Be O O Mg O Mg Be O O Be Be Mg O", "tags": "011000010001101000101101010110100101011010111000000101110001111011010101222121111121211212211212111121122221112122212222222212112221112211221111111111111111111111111111", "positions_angstrom": [[4.136, 7.156, 6.232], [4.342, 8.513, 15.365], [7.38, 1.55, 10.367], [8.192, 3.64, 8.55], [0.783, 10.255, 5.884], [3.46, 0.611, 8.916], [5.888, 6.121, 8.45], [4.008, 6.381, 11.488], [10.328, 5.417, 7.828], [1.398, 2.364, 6.377], [1.23, 7.497, 5.803], [7.937, 9.047, 17.651], [9.262, 8.115, 12.277], [1.045, 3.868, 5.953], [3.732, 2.5, 10.457], [9.166, 0.664, 8.749], [3.33, 0.616, 7.308], [4.938, 7.411, 8.847], [5.25, 6.486, 12.565], [4.761, 0.127, 6.769], [7.39, 1.763, 13.002], [8.799, 3.536, 14.34], [5.347, 4.935, 7.428], [2.882, 0.312, 11.71], [4.253, 4.158, 8.337], [7.071, 4.517, 16.136], [7.31, 9.97, 6.985], [1.41, 6.388, 9.685], [9.113, 6.971, 11.135], [4.71, 5.647, 6.112], [7.806, 3.129, 10.079], [0.608, 2.029, 7.758], [0.932, 1.259, 5.248], [1.208, 1.036, 10.086], [3.703, 7.352, 7.79], [4.148, 4.938, 10.852], [5.804, 9.42, 7.053], [6.207, 3.692, 10.114], [7.839, 3.363, 13.073], [8.168, 1.87, 6.603], [10.44, 1.605, 9.161], [9.794, 10.191, 6.48], [2.883, 8.81, 14.731], [7.082, 9.86, 12.189], [10.266, 5.95, 11.677], [0.265, 6.257, 5.359], [1.03, 7.616, 7.432], [5.348, 8.243, 5.985], [2.071, 10.156, 6.902], [5.714, 8.797, 8.557], [7.937, 3.423, 6.976], [9.868, 2.686, 10.204], [8.584, 0.428, 7.227], [2.894, 1.124, 10.321], [4.604, 3.742, 9.891], [1.288, 5.676, 11.147], [6.418, 3.913, 6.8], [10.377, 4.962, 6.266], [2.784, 7.264, 5.375], [4.4, 7.496, 10.372], [1.413, 4.065, 15.444], [8.31, 3.743, 11.562], [7.572, 6.482, 11.297], [0.256, 6.779, 8.597], [4.357, 2.31, 15.446], [6.602, 4.465, 13.165], [2.973, 2.084, 6.679], [9.527, 7.348, 9.558], [0.846, 8.879, 5.032], [2.04, 7.536, 19.011], [8.918, 4.305, 6.022], [7.757, 0.763, 11.704], [3.46, 0.529, 22.903], [10.08, 7.526, 21.44], [5.946, 2.277, 21.14], [8.593, 6.005, 18.81], [5.943, 5.776, 21.147], [4.512, 7.545, 19.291], [6.837, 2.085, 17.831], [7.318, 4.365, 18.923], [4.516, 5.361, 17.27], [4.484, 6.876, 15.267], [0.694, 9.275, 21.148], [2.027, 0.456, 19.099], [0.692, 5.777, 21.153], [0.552, 7.556, 17.509], [9.773, 0.963, 19.098], [2.167, 2.278, 22.532], [5.839, 0.353, 17.498], [8.708, 4.026, 22.908], [8.669, 2.282, 20.944], [4.441, 9.234, 16.868], [10.46, 0.881, 15.649], [3.422, 2.284, 20.948], [1.697, 9.283, 17.278], [10.079, 4.027, 21.437], [2.99, 2.238, 18.866], [1.904, 5.942, 17.162], [0.642, 4.209, 17.467], [8.566, 2.559, 18.83], [5.944, 9.276, 21.144], [9.563, 9.23, 17.444], [9.902, 4.087, 19.268], [3.42, 9.275, 20.951], [3.458, 4.026, 22.906], [8.666, 5.776, 20.952], [2.166, 5.775, 22.536], [3.228, 9.17, 18.806], [8.797, 9.724, 14.169], [0.5, 0.378, 17.65], [2.165, 9.275, 22.535], [1.083, 2.289, 14.719], [8.708, 0.529, 22.898], [8.707, 7.526, 22.91], [7.415, 9.275, 22.532], [10.004, 7.327, 19.301], [10.083, 0.527, 21.431], [6.267, 4.025, 22.958], [3.417, 5.776, 20.95], [7.416, 2.278, 22.528], [3.457, 7.526, 22.905], [4.832, 0.527, 21.434], [6.269, 0.528, 22.958], [1.017, 4.025, 22.964], [3.296, 5.896, 18.847], [7.414, 5.775, 22.535], [1.436, 2.207, 17.342], [5.784, 3.898, 17.775], [1.02, 0.528, 22.958], [1.017, 7.529, 22.968], [6.266, 7.527, 22.96], [9.303, 0.268, 11.743], [4.559, 0.477, 19.118], [7.17, 10.013, 18.707], [4.829, 4.026, 21.432], [8.669, 9.273, 20.95], [4.572, 3.868, 19.356], [9.812, 5.816, 17.196], [0.695, 2.278, 21.144], [4.829, 7.524, 21.434], [4.223, 2.345, 17.126], [6.039, 5.603, 14.83], [7.157, 9.689, 16.327], [2.094, 4.09, 18.922], [1.363, 8.739, 14.661], [6.92, 10.497, 14.527], [8.438, 3.739, 15.837], [9.15, 7.717, 14.377], [5.618, 1.294, 15.369], [7.599, 7.473, 17.895], [3.052, 1.61, 14.688], [3.108, 5.271, 15.753], [7.316, 6.983, 14.307], [1.438, 4.108, 11.185], [9.319, 3.134, 16.959], [10.141, 10.302, 14.594], [2.48, 6.466, 12.036], [0.579, 2.264, 12.806], [0.742, 0.42, 12.009], [0.956, 10.006, 13.752], [3.193, 10.369, 13.572], [0.343, 3.118, 11.468], [0.345, 7.832, 15.334], [5.283, 9.234, 14.209], [8.8, 9.52, 12.599], [6.577, 5.605, 12.035], [6.376, 8.136, 12.873], [4.495, 3.88, 15.012]]}, "structure_after_r2SCAN": {"cell_angstrom": [10.5, 10.5, 28.0], "elements": "Si Si O O Si O O Si O Si Si Si O O O O Si Si O O O O Si O O O O O Si O Si O O O O O Si O Si O Si O O O O O O O O O Si O Si Si Si Si O Si O O O O O Si Si O O O O O O Si O Hf O Hf O O O O O O O O O Hf O Hf Hf O O O O O O Hf Hf O Hf Hf O O O O O O Hf Hf O Hf Hf Hf O O Hf O Hf O O Hf O Hf O O Hf Hf O Hf O O O O O O Hf O O O O Hf O Hf O O Be Mg Be Mg O O O Mg O O O Be O O Mg O Mg Be O O Be Be Mg O", "tags": "011000010001101000101101010110100101011010111000000101110001111011010101222121111121211212211212111121122221112122212222222212112221112211221111111111111111111111111111", "positions_angstrom": [[4.136, 7.156, 6.232], [4.133, 8.842, 15.237], [7.288, 1.641, 10.238], [8.192, 3.64, 8.55], [0.783, 10.255, 5.884], [3.46, 0.611, 8.916], [5.888, 6.121, 8.45], [3.938, 6.448, 11.47], [10.328, 5.417, 7.828], [1.398, 2.364, 6.377], [1.23, 7.497, 5.803], [7.699, 9.424, 17.448], [9.13, 8.242, 12.183], [1.045, 3.868, 5.953], [3.643, 2.546, 10.427], [9.166, 0.664, 8.749], [3.33, 0.616, 7.308], [4.938, 7.411, 8.847], [5.183, 6.596, 12.529], [4.761, 0.127, 6.769], [7.27, 1.911, 12.888], [8.758, 3.66, 14.229], [5.347, 4.935, 7.428], [2.837, 0.388, 11.705], [4.253, 4.158, 8.337], [6.889, 4.739, 15.924], [7.31, 9.97, 6.985], [1.406, 6.436, 9.69], [9.056, 7.065, 11.076], [4.71, 5.647, 6.112], [7.658, 3.229, 10.035], [0.608, 2.029, 7.758], [0.932, 1.259, 5.248], [1.183, 0.972, 10.031], [3.703, 7.352, 7.79], [4.042, 5.004, 10.837], [5.804, 9.42, 7.053], [6.111, 3.788, 10.122], [7.768, 3.502, 12.973], [8.168, 1.87, 6.603], [10.429, 1.619, 9.152], [9.794, 10.191, 6.48], [2.666, 9.116, 14.644], [6.92, 10.002, 12.054], [10.222, 6.087, 11.679], [0.265, 6.257, 5.359], [1.03, 7.616, 7.432], [5.348, 8.243, 5.985], [2.071, 10.156, 6.902], [5.714, 8.797, 8.557], [7.937, 3.423, 6.976], [9.956, 2.75, 10.152], [8.584, 0.428, 7.227], [2.846, 1.137, 10.298], [4.51, 3.797, 9.905], [1.24, 5.786, 11.176], [6.418, 3.913, 6.8], [10.377, 4.962, 6.266], [2.784, 7.264, 5.375], [4.364, 7.538, 10.348], [1.148, 4.471, 15.251], [8.284, 3.805, 11.459], [7.543, 6.509, 11.152], [0.256, 6.779, 8.597], [4.094, 2.688, 15.25], [6.576, 4.626, 13.092], [2.973, 2.084, 6.679], [9.521, 7.391, 9.503], [0.846, 8.879, 5.032], [1.829, 7.92, 18.83], [8.918, 4.305, 6.022], [7.638, 0.88, 11.596], [3.214, 0.971, 22.696], [9.834, 7.969, 21.232], [5.7, 2.72, 20.932], [8.371, 6.401, 18.614], [5.698, 6.218, 20.939], [4.292, 7.954, 19.068], [6.633, 2.458, 17.644], [7.1, 4.762, 18.736], [4.371, 5.723, 16.989], [4.295, 7.229, 15.053], [0.448, 9.717, 20.94], [1.778, 0.874, 18.917], [0.446, 6.22, 20.946], [0.345, 7.941, 17.347], [9.532, 1.366, 18.924], [1.921, 2.72, 22.324], [5.613, 0.746, 17.31], [8.462, 4.468, 22.701], [8.423, 2.724, 20.737], [4.229, 9.594, 16.712], [10.168, 1.175, 15.494], [3.176, 2.726, 20.74], [1.463, 9.686, 17.107], [9.833, 4.469, 21.229], [2.745, 2.626, 18.661], [1.73, 6.336, 16.978], [0.436, 4.615, 17.281], [8.346, 2.966, 18.653], [5.698, 9.718, 20.937], [9.323, 9.614, 17.252], [9.672, 4.515, 19.072], [3.174, 9.717, 20.744], [3.212, 4.469, 22.699], [8.42, 6.218, 20.744], [1.92, 6.218, 22.329], [2.982, 9.577, 18.62], [8.58, 9.908, 14.052], [0.242, 0.762, 17.479], [1.92, 9.718, 22.327], [0.758, 2.651, 14.639], [8.462, 0.972, 22.691], [8.461, 7.969, 22.702], [7.169, 9.717, 22.325], [9.754, 7.748, 19.098], [9.837, 0.969, 21.224], [6.021, 4.468, 22.75], [3.171, 6.218, 20.742], [7.171, 2.72, 22.321], [3.211, 7.968, 22.697], [4.586, 0.97, 21.226], [6.023, 0.971, 22.75], [0.771, 4.467, 22.756], [3.128, 6.292, 18.621], [7.169, 6.218, 22.327], [1.208, 2.584, 17.097], [5.578, 4.256, 17.604], [0.774, 0.97, 22.75], [0.771, 7.971, 22.76], [6.021, 7.97, 22.753], [9.172, 0.381, 11.65], [4.314, 0.914, 18.906], [6.919, 10.379, 18.508], [4.583, 4.469, 21.225], [8.423, 9.715, 20.742], [4.336, 4.335, 19.147], [9.598, 6.203, 17.005], [0.449, 2.721, 20.937], [4.584, 7.967, 21.226], [3.999, 2.769, 16.923], [5.793, 5.852, 14.701], [6.92, 10.086, 16.138], [1.874, 4.482, 18.714], [1.157, 9.015, 14.547], [6.71, 10.833, 14.35], [8.257, 3.995, 15.676], [8.944, 7.917, 14.313], [5.345, 1.658, 15.149], [7.369, 7.844, 17.654], [2.755, 1.977, 14.586], [2.849, 5.658, 15.503], [7.105, 7.222, 14.18], [1.414, 4.228, 11.227], [9.152, 3.472, 16.799], [9.903, 10.545, 14.477], [2.433, 6.584, 12.051], [0.416, 2.407, 12.718], [0.606, 0.566, 11.951], [0.717, 10.229, 13.672], [3.047, 10.718, 13.587], [0.296, 3.24, 11.396], [0.153, 8.098, 15.215], [5.044, 9.588, 14.075], [8.651, 9.64, 12.501], [6.567, 5.795, 12.03], [6.1, 8.404, 12.86], [4.228, 4.238, 14.739]]}, "run_times": ["melt and quench of 2 cells with the learned potential PET-MAD, 64 runs (168 atoms): 2,767 to 6,503 s each on 4 vCPUs (AMD EPYC, Intel Xeon).", "r²SCAN relaxation, 128 runs (168 atoms): 121 to 727 s each on 16 vCPUs (AMD EPYC, Intel Xeon).", "HSE06 single point, 4 runs (168 atoms): 395 to 955 s each on 16 vCPUs (AMD EPYC, Intel Xeon)."]}